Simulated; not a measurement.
{"material": "Sn(100) on Ta-ended TaN(0001) (tungsten carbide structure)", "family": "metal films on conducting carbides and nitrides", "design": {"metal": "Sn(100)", "substrate": "theta-TaN(0001):Ta"}, "interface": "Sn(100) on Ta-ended TaN(0001) (tungsten carbide structure)", "metal_structure": "β-tin", "model": "A clean film on a clean face, at 0 K. It is strained to a common cell with at least six of its atoms to a layer, and never to a smaller one or a multiple of that, even where the two lattices match, so it usually meets the face at many different sites. The work of adhesion is the work to part them, or twice the metal's surface energy if that is less. The contact angle follows from it by the Young–Dupré equation.", "method": "r²SCAN+rVV10 with PAW at 450 eV, in the DFT code. The learned potential PET-MAD searched for the face's reconstruction and the film's placing, and DFT relaxed the lowest that it found, with the ceramic's lower half held and the film's outer layers rigid. There is no dipole correction. Each material's crystal and surface energy, and an insulator's band edges, were calculated once beforehand, and aren't among this design's timed runs.", "check_against_measurements": {"summary": "The work of adhesion was compared with published wetting, mostly read at second hand (Samsonov 1980, Xiao 1996, Nicholas 1998, Frage 2002, and others). Nearly all is of liquid drops, whose works were divided by 0.78, the median ratio of the liquids' measured tensions to the calculated surface energies. Only six pairs on these crystals were scored, too few for a verdict. Changes between Ag, Cu, Co and Ni on TiN were 0.89 J/m² off, against 1.68 for predicting none. The one change of substrate was 2.7 J/m² off, against a single doubtful angle for Co on ZrN, so the least change is supported only for a change of metal. On TiN and TiC, Ag, Cu, Co and Sn came out 0.5 to 1.2 J/m² too high. Pairs that reacted in the laboratory or were disputed were left out, though some are allowed here, such as Co on TiC. The angle was not scored, and the height is unchecked. Those six are all on the rock salt structure. Two that were found later, Cu on Mo₂C and Ag on Ti₂SnC, were missed by 0.1 and 0.2 J/m². The second was calculated to wet fully, so its value is just twice silver's surface energy. The other structures are unchecked, as are films of Sb, Bi and compounds.", "properties": {"work of adhesion": {"bar": "missed, with an error in a change of 1.30 J/m² where at most 0.45 was allowed, on 4 independent changes where 8 were needed", "least_change_taken_as_resolved": "1.5 J/m²"}}}, "warnings": ["This face's ending names its highest atoms, or an ionic crystal's highest cation, which needn't make up its whole outer plane."], "caution": "Some of these results are doubtful; see the notes after them.", "work_of_adhesion_J_per_m2": 1.19, "work_to_part_J_per_m2": 3.46, "work_to_part_before_sides_relax_J_per_m2": 3.66, "work_to_part_by_PET_MAD_J_per_m2": 3.93, "given_back_as_sides_relax_J_per_m2": {"film": 0.19, "ceramic": 0.02}, "contact_angle_degrees": 0, "metal_surface_energy_J_per_m2": 0.59, "ceramic_surface_energy_mean_of_both_faces_J_per_m2": 4.51, "first_layer_above_highest_ceramic_atom_angstrom": 2.4, "first_layer_to_nearest_ceramic_atom": {"Sn–Ta": {"least_angstrom": 2.83, "mean_angstrom": 2.87, "film_atoms": 10, "film_atoms_near_the_least": 10, "near_means_within_angstrom": 0.35}, "Sn–N": {"least_angstrom": 3.87, "mean_angstrom": 4.01, "film_atoms": 10, "film_atoms_near_the_least": 10, "near_means_within_angstrom": 0.35}}, "in_the_top_angstrom_of_a_cell_of_the_bare_face": "1 Ta", "area_angstrom2": 89.2, "film_principal_strains": [-0.0013, -0.0349], "angle_as_laid_between_film_shortest_in_plane_bond_and_face_shortest_repeat_degrees": 14.6, "k_mesh": [4, 2, 1], "crystals": ["TaN is indexed in P-6m2, with a = 2.930 Å, c = 2.880 Å, as DFT relaxed it. It started from the Crystallography Open Database's entry 1538016, which PET-MAD relaxed first."], "structure_relaxed_by_PET_MAD": {"cell_angstrom": [[2.93, 5.075, 0.0], [-13.184, 7.612, 0.0], [0.0, 0.0, 29.38]], "elements": ["Ta", "Ta", "Ta", "Ta", "Ta", "Ta", "Ta", "Ta", "Ta", "Ta", "Ta", "Ta", "N", "N", "N", "N", "N", "N", "N", "N", "N", "N", "N", "N", "Ta", "Ta", "Ta", "Ta", "Ta", "Ta", "Ta", "Ta", "Ta", "Ta", "Ta", "Ta", "N", "N", "N", "N", "N", "N", "N", "N", "N", "N", "N", "N", "Ta", "Ta", "Ta", "Ta", "Ta", "Ta", "Ta", "Ta", "Ta", "Ta", "Ta", "Ta", "N", "N", "N", "N", "N", "N", "N", "N", "N", "N", "N", "N", "Sn", "Sn", "Sn", "Sn", "Sn", "Sn", "Sn", "Sn", "Sn", "Sn", "Sn", "Sn", "Sn", "Sn", "Sn", "Sn", "Sn", "Sn", "Sn", "Sn", "Sn", "Sn", "Sn", "Sn", "Sn", "Sn", "Sn", "Sn", "Sn", "Sn", "Sn", "Sn", "Sn", "Sn", "Sn", "Sn", "Sn", "Sn", "Sn", "Sn"], "positions_angstrom": [[-8.788, 10.137, 12.416], [-10.247, 7.59, 12.432], [-7.316, 7.627, 12.362], [-4.399, 7.61, 12.37], [-8.764, 5.066, 12.402], [-5.87, 5.076, 12.37], [-2.953, 5.094, 12.413], [-0.011, 5.071, 12.432], [-4.399, 2.556, 12.376], [-1.466, 2.532, 12.424], [-11.709, 10.143, 12.376], [-13.176, 7.606, 12.368], [-11.712, 8.452, 10.931], [-10.251, 10.99, 10.925], [-7.321, 10.99, 10.941], [-7.324, 5.926, 10.914], [-8.787, 8.452, 10.936], [-5.857, 8.462, 10.911], [-2.931, 8.46, 10.911], [-2.932, 3.387, 10.939], [-4.399, 5.922, 10.916], [-1.467, 5.926, 10.943], [1.456, 5.92, 10.946], [-0.006, 3.385, 10.944], [-8.786, 10.148, 9.497], [-10.252, 7.61, 9.5], [-7.324, 7.613, 9.485], [-4.394, 7.613, 9.484], [-8.789, 5.077, 9.491], [-5.859, 5.077, 9.484], [-2.93, 5.077, 9.498], [-0.003, 5.077, 9.504], [-4.395, 2.539, 9.491], [-1.467, 2.54, 9.502], [1.464, 2.537, 9.492], [-0.001, 0.0, 9.491], [-11.719, 8.458, 8.089], [-10.254, 10.995, 8.089], [-10.254, 5.92, 8.089], [-7.325, 5.92, 8.089], [-8.79, 8.458, 8.089], [-5.86, 8.458, 8.089], [-5.86, 3.383, 8.089], [-2.93, 3.383, 8.089], [-4.395, 5.92, 8.089], [-1.465, 5.92, 8.089], [-1.465, 0.846, 8.089], [0.0, 3.383, 8.089], [-8.789, 10.149, 6.539], [-10.254, 7.612, 6.539], [-7.324, 7.612, 6.539], [-4.395, 7.612, 6.539], [-8.789, 5.074, 6.539], [-5.86, 5.074, 6.539], [-2.93, 5.074, 6.539], [0.0, 5.074, 6.539], [-4.394, 2.537, 6.539], [-1.465, 2.537, 6.539], [-11.719, 10.149, 6.539], [-13.184, 7.612, 6.539], [-11.718, 8.458, 5.5], [-10.254, 10.995, 5.5], [-10.254, 5.921, 5.5], [-7.324, 5.921, 5.5], [-8.789, 8.458, 5.5], [-5.859, 8.458, 5.5], [-5.859, 3.384, 5.5], [-2.929, 3.384, 5.5], [-4.394, 5.921, 5.5], [-1.464, 5.921, 5.5], [-1.464, 0.846, 5.5], [0.001, 3.384, 5.5], [-10.121, 15.927, 14.826], [-13.28, 16.161, 14.806], [-15.024, 18.76, 14.783], [-18.695, 19.367, 14.8], [-20.68, 21.977, 14.841], [-11.606, 13.396, 14.816], [-14.826, 13.728, 14.804], [-17.2, 16.63, 14.788], [-20.351, 16.884, 14.803], [-22.185, 19.468, 14.831], [-9.314, 11.69, 17.864], [-11.959, 13.218, 17.881], [-14.857, 14.3, 17.825], [-17.25, 16.245, 17.798], [-20.148, 17.346, 17.834], [-10.093, 15.538, 17.874], [-12.952, 16.585, 17.861], [-15.345, 18.532, 17.804], [-18.232, 19.625, 17.798], [-20.64, 21.598, 17.879], [-9.998, 15.327, 20.946], [-12.634, 16.849, 20.946], [-15.271, 18.372, 20.946], [-17.908, 19.894, 20.946], [-20.545, 21.416, 20.946], [-12.122, 13.17, 20.946], [-14.759, 14.693, 20.946], [-17.396, 16.215, 20.946], [-20.032, 17.737, 20.946], [-22.669, 19.26, 20.946], [-10.144, 12.028, 23.88], [-12.781, 13.551, 23.88], [-15.418, 15.073, 23.88], [-18.055, 16.596, 23.88], [-20.692, 18.118, 23.88], [-9.338, 14.946, 23.88], [-11.975, 16.469, 23.88], [-14.612, 17.991, 23.88], [-17.249, 19.514, 23.88], [-19.886, 21.036, 23.88]]}, "structure_relaxed_by_DFT": {"cell_angstrom": [[2.93, 5.075, 0.0], [-13.184, 7.612, 0.0], [0.0, 0.0, 29.38]], "elements": ["Ta", "Ta", "Ta", "Ta", "Ta", "Ta", "Ta", "Ta", "Ta", "Ta", "Ta", "Ta", "N", "N", "N", "N", "N", "N", "N", "N", "N", "N", "N", "N", "Ta", "Ta", "Ta", "Ta", "Ta", "Ta", "Ta", "Ta", "Ta", "Ta", "Ta", "Ta", "N", "N", "N", "N", "N", "N", "N", "N", "N", "N", "N", "N", "Ta", "Ta", "Ta", "Ta", "Ta", "Ta", "Ta", "Ta", "Ta", "Ta", "Ta", "Ta", "N", "N", "N", "N", "N", "N", "N", "N", "N", "N", "N", "N", "Sn", "Sn", "Sn", "Sn", "Sn", "Sn", "Sn", "Sn", "Sn", "Sn", "Sn", "Sn", "Sn", "Sn", "Sn", "Sn", "Sn", "Sn", "Sn", "Sn", "Sn", "Sn", "Sn", "Sn", "Sn", "Sn", "Sn", "Sn", "Sn", "Sn", "Sn", "Sn", "Sn", "Sn", "Sn", "Sn", "Sn", "Sn", "Sn", "Sn"], "positions_angstrom": [[-8.8, 10.159, 12.394], [-10.265, 7.606, 12.403], [-7.319, 7.633, 12.351], [-4.389, 7.612, 12.346], [-8.775, 5.072, 12.374], [-5.871, 5.074, 12.348], [-2.94, 5.088, 12.381], [-0.013, 5.066, 12.4], [-4.399, 2.557, 12.36], [-1.465, 2.534, 12.392], [-11.697, 10.14, 12.346], [-13.185, 7.618, 12.346], [-11.713, 8.453, 10.922], [-10.248, 10.998, 10.918], [-7.319, 10.989, 10.94], [-7.322, 5.925, 10.918], [-8.784, 8.454, 10.938], [-5.85, 8.462, 10.915], [-2.93, 8.46, 10.907], [-2.927, 3.388, 10.932], [-4.396, 5.919, 10.917], [-1.466, 5.928, 10.934], [1.456, 5.918, 10.936], [0.003, 3.38, 10.937], [-8.788, 10.149, 9.493], [-10.253, 7.612, 9.495], [-7.324, 7.613, 9.486], [-4.393, 7.613, 9.479], [-8.789, 5.076, 9.489], [-5.858, 5.076, 9.48], [-2.928, 5.075, 9.489], [-0.002, 5.075, 9.496], [-4.393, 2.538, 9.485], [-1.466, 2.539, 9.494], [1.465, 2.537, 9.484], [-0.0, 0.0, 9.484], [-11.719, 8.458, 8.089], [-10.254, 10.995, 8.089], [-10.254, 5.92, 8.089], [-7.325, 5.92, 8.089], [-8.79, 8.458, 8.089], [-5.86, 8.458, 8.089], [-5.86, 3.383, 8.089], [-2.93, 3.383, 8.089], [-4.395, 5.92, 8.089], [-1.465, 5.92, 8.089], [-1.465, 0.846, 8.089], [0.0, 3.383, 8.089], [-8.789, 10.149, 6.539], [-10.254, 7.612, 6.539], [-7.324, 7.612, 6.539], [-4.395, 7.612, 6.539], [-8.789, 5.074, 6.539], [-5.86, 5.074, 6.539], [-2.93, 5.074, 6.539], [0.0, 5.074, 6.539], [-4.394, 2.537, 6.539], [-1.465, 2.537, 6.539], [-11.719, 10.149, 6.539], [-13.184, 7.612, 6.539], [-11.718, 8.458, 5.5], [-10.254, 10.995, 5.5], [-10.254, 5.921, 5.5], [-7.324, 5.921, 5.5], [-8.789, 8.458, 5.5], [-5.859, 8.458, 5.5], [-5.859, 3.384, 5.5], [-2.929, 3.384, 5.5], [-4.394, 5.921, 5.5], [-1.464, 5.921, 5.5], [-1.464, 0.846, 5.5], [0.001, 3.384, 5.5], [-10.079, 15.862, 14.798], [-13.279, 16.194, 14.806], [-15.089, 18.802, 14.77], [-18.657, 19.339, 14.804], [-20.61, 21.949, 14.814], [-11.683, 13.401, 14.808], [-14.894, 13.785, 14.813], [-17.134, 16.598, 14.779], [-20.335, 16.89, 14.796], [-22.203, 19.491, 14.803], [-9.354, 11.796, 17.781], [-11.991, 13.296, 17.779], [-14.956, 14.297, 17.782], [-17.314, 16.335, 17.747], [-20.249, 17.352, 17.762], [-9.981, 15.534, 17.781], [-12.896, 16.489, 17.775], [-15.234, 18.514, 17.746], [-18.176, 19.547, 17.777], [-20.539, 21.622, 17.772], [-10.035, 15.294, 20.847], [-12.672, 16.816, 20.847], [-15.309, 18.339, 20.847], [-17.946, 19.861, 20.847], [-20.583, 21.383, 20.847], [-12.159, 13.137, 20.847], [-14.796, 14.66, 20.847], [-17.433, 16.182, 20.847], [-20.07, 17.704, 20.847], [-22.707, 19.227, 20.847], [-10.182, 11.995, 23.78], [-12.819, 13.518, 23.78], [-15.456, 15.04, 23.78], [-18.092, 16.562, 23.78], [-20.729, 18.085, 23.78], [-9.376, 14.913, 23.78], [-12.013, 16.436, 23.78], [-14.65, 17.958, 23.78], [-17.287, 19.48, 23.78], [-19.924, 21.003, 23.78]]}, "work_of_adhesion_is_capped": "The calculated work to part is larger than the metal's own work of cohesion, so the work of adhesion is the latter. The work to part is the interface's, and a margin of under about 0.1 J/m² doesn't settle which would break first.", "notes_on_the_results": {"warnings": ["The first layer's atoms have moved sideways against one another by 0.7 Å in rms, so that layer has turned or rearranged under the rest of the film, and the results are for that structure. In PET-MAD this placing takes 3.93 J/m² to part, against a median of 3.93 for all 16."]}, "run_times": ["search of a film's placings with PET-MAD (112 atoms): 96 s on 16 vCPUs (AMD EPYC).", "r²SCAN+rVV10 relaxation of a slab, 5 runs (40 to 112 atoms): 61 to 832 s each on 16 vCPUs (AMD EPYC)."]}